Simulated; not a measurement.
{"formula": "Er2Ti2O7", "space_group": "Fd-3m", "property": "effective masses", "method": {"name": "r²SCAN without spin–orbit coupling or phonons, as the bare bands' conductivity masses, averaged over each edge's carriers at 300 K", "program": "Our DFT code and BoltzTraP2 26.3.1", "known_error": "We have no test with 4f electrons in the core, and in our tests against HSE06 with spin–orbit coupling, r²SCAN's mean masses were 8% off for the electrons of 12 semiconductors and 13% off for the holes of nine, which were mostly too light."}, "notes": ["The distance to the next band is the least at one k-point, among the states within 0.1 eV of the edge.", "Real 4f levels, which are left out, can lie within the gap, and then take the place of a band edge.", "The remaining notes are on the crystal's structure and ground state.", "Er is calculated as trivalent, with its 4f electrons held in the core, so their moment and levels are left out. Its PAW file is pslibrary's, regenerated with an added f projector that was set by agreement with VASP.", "The gap in r²SCAN is usually too narrow, but the 4f levels that are left out, above all Pr's and Tb's, can really lie inside a wide gap, and make the real one narrower still."], "caution": "The crystal's structure or ground state is in some doubt; see the notes after the results.", "values": {"electron_mass_mₑ": 1.4, "electron_density_of_states_mass_mₑ": 2.2, "effective_density_of_conduction_states_at_300_K_per_cm3": 8.3e+19, "conduction_bottom_at": "Γ", "distance_to_the_next_conduction_band_eV": 0.0, "hole_mass_mₑ": 1.3, "hole_density_of_states_mass_mₑ": 5.2, "effective_density_of_valence_states_at_300_K_per_cm3": 3e+20, "valence_top_at": "X", "distance_to_the_next_valence_band_eV": 0.0}, "structure": {"origin_choice": 2, "cell": {"a": 10.027}, "sites": [["Er", "16c", 0, 0, 0], ["Ti", "16d", 0.5, 0.5, 0.5], ["O", "8a", 0.125, 0.125, 0.125], ["O", "48f", 0.4185, 0.125, 0.125]], "relaxed_in": "r²SCAN", "starting_structure": "a calculated one from the Materials Project"}, "ground_state": {"method": "r²SCAN", "program": "our DFT code", "energy_above_hull_meV_per_atom": 0, "magnetic_order_without_4f_moments": "none"}, "notes_on_the_results": {"notes": ["Two bands meet at the conduction bottom.", "Two bands meet at the valence top.", "The remaining notes are on the crystal's structure and ground state.", "Learned potentials relaxed some other structures of this formula and put them higher, and DFT didn't calculate them, so one may still be lower."]}, "run_times": {"this_property": ["Our DFT code, r²SCAN single point with band energies, 2 runs (22 atoms, 4×4×4 k-mesh): 10 s (bands at 1 k-point) and 14 s (bands at 16 k-points) on 4 vCPUs (AMD EPYC).", "Our DFT code, r²SCAN single point with band energies, 5 runs (22 atoms, 4×4×4 k-mesh): from 8 s (bands at 50 k-points) to 22 s (bands at 320 k-points) on 16 vCPUs (AMD EPYC), summing to 75 s.", "BoltzTraP2, band interpolation and Boltzmann transport (22 atoms, 13 bands, 331 irreducible k-points): 18 s on 4 vCPUs (AMD EPYC).", "Together these used 23 vCPU-minutes."]}}